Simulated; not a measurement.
{"formula": "RbB6", "space_group": "Pm-3m", "property": "optical response and colour of a metal", "method": {"name": "r²SCAN", "program": "dft", "known_error": "In our tests on 21 metals, its reflectance near 633 nm missed the measured one by 4 percentage points in the median, but by 19 to 28 in copper, TiN and AuAl₂, and in an earlier test by 38 in VN."}, "notes": ["The spectrum is that of independent particles, without local fields or spin–orbit coupling. The free electrons' damping isn't calculated, but taken as 0.1 eV. The transitions between bands are smeared by 0.1 eV, and their lifetimes, which would smooth peaks and dips, are left out.", "A reflectance is a flat surface's at normal incidence, and the colour is that of its mirror reflection in daylight. They and ε are means over polarisations. The film is free-standing and has that mean ε, and the sunlight is AM1.5G. The sphere is far smaller than the wavelength, and a value for a range is a mean over photon energy. The dip is the lowest clear local minimum from 390 to 750 nm, and its place is only rough.", "The lowest plasmon is taken as the first energy at which ε₁ rises through zero with an ε₂ under 2, or under 5 if that zero is sharp. The strongest peak of energy loss can lie far higher."], "values": {"unscreened_plasma_energy_of_free_electrons_eV": 4.31, "lowest_plasmon_eV": 1.99, "interband_onset_eV": 0.39, "width_of_clear_window_above_plasmon_eV": 0.77, "reflectance_percent": {"450 nm": 17, "550 nm": 3, "633 nm": 42, "650 nm": 59}, "permittivity_at_633_nm": {"ε1": -0.28, "ε2": 0.36}, "dip_in_reflectance": {"wavelength_nm": 580, "reflectance_percent": 0}, "interband_ε2": {"0.5 eV": 8.4, "0.75 eV": 18, "1 eV": 6.0, "1.25 eV": 2.6, "1.5 eV": 0.92, "2 eV": 0.1, "3 eV": 3.4, "5 eV": 3.1}, "plasmonic_quality_−ε1/ε2_at_633_nm": 0.76, "colour_CIELAB": {"L*": 31, "a*": 51, "b*": -27, "C*": 58}, "sunlight_absorbed_by_an_opaque_piece_percent": 46, "daylight_through_a_10_nm_film_percent": 96, "absorption_of_a_small_sphere_in_water_um2_per_um3": {"400 to 700 nm": 6.9, "700 to 1350 nm": 40}, "mean_interband_ε2_from_800_to_2500_nm": 8.2}, "structure": {"cell": {"a": 4.262}, "sites": [["Rb", "1a", 0, 0, 0], ["B", "6f", 0.2002, 0.5, 0.5]], "relaxed_in": "r²SCAN", "starting_structure": "a calculated one, made by putting other elements into a structure from the Materials Project or the Crystallography Open Database and relaxing it with the learned potential PET-OMat"}, "ground_state": {"method": "r²SCAN", "program": "dft", "energy_above_hull_meV_per_atom": 0, "magnetic_order": "none"}, "notes_on_the_results": {"notes": ["With the transitions between bands, the lowest plasmon lies at 1.99 eV, where the mean ε₁ rises through zero and ε₂, with the free electrons' part, is 0.33.", "Up to 8 eV, the mean ε₂ of the transitions between bands has local peaks of 22 at 0.7 eV and 5.9 at 6.0 eV. It first reaches 1 at 0.39 eV. It stays under 1 from the plasmon up to 2.77 eV, which is a clear window of 0.77 eV.", "Between 0.5 and 5 eV, a small sphere of it in water absorbs with its most prominent peak at 1.65 eV, where its cross-section for each volume is 184 μm² per μm³ and ε is −3.4 + 0.95i. The sphere's plasmon needs ε₁ near −3.5 and a small ε₂."]}, "run_times": {"this_property": ["r²SCAN single point with independent-particle optics (7 atoms, 686 k-points, 41 bands, k·p interpolation between the k-points): 17 s on 4 vCPUs (Intel Xeon 6975P-C)."]}}